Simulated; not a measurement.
{"formula": "Cs2TlYCl6", "space_group": "P2_1/c", "property": "spin–orbit splittings at the band edges", "method": {"name": "r²SCAN with spin–orbit coupling", "program": "dft", "known_error": "In our tests on 11 semiconductors with no atom heavier than tellurium, r²SCAN's split-off energies were typically 5% under the measured ones (in Carrier and Wei, arXiv:cond-mat/0403409), while its gaps are usually too narrow, and its spin splittings have had only one test against measurement (Sakano et al., arXiv:1205.3005)."}, "notes": ["The bands, and so the gap, were made self-consistent with spin–orbit coupling, with no atom moved.", "The crystal has an inversion, which with time reversal keeps every level twofold, so no band's spins are split.", "Coordinates of k are in the reciprocal axes of the conventional cell.", "The remaining notes are on the crystal's structure and ground state.", "The gap of a halide in r²SCAN+rVV10 is typically 25 to 35% too narrow, by our tests.", "With spin–orbit coupling a gap in r²SCAN+rVV10 is usually too narrow, so it needn't be nearer the real one than the gap without."], "caution": "The crystal's structure or ground state is in some doubt; see the notes after the results.", "values": {"r²SCAN_gap_without_the_coupling_eV": 4.65, "r²SCAN_gap_with_the_coupling_eV": 4.28, "valence_top_at": "zone-boundary point k = (0, 0.5, 0.5)", "conduction_bottom_at": "zone-boundary point k = (0.5, 0, 0)", "valence_spin_splitting_meV": 0, "valence_spin_splitting_coefficient_α_eV_Å": 0, "conduction_spin_splitting_meV": 0, "conduction_spin_splitting_coefficient_α_eV_Å": 0}, "structure": {"cell": {"a": 7.576, "b": 8.128, "c": 13.454, "beta": 123.47}, "sites": [["Cs", "4e", 0.2284, 0.0654, 0.7521], ["Tl", "2a", 0, 0, 0], ["Y", "2d", 0.5, 0, 0.5], ["Cl", "4e", 0.177, 0.1728, 0.4666], ["Cl", "4e", 0.2921, 0.7229, 0.4645], ["Cl", "4e", 0.3402, 0.0141, 0.2701]], "relaxed_in": "r²SCAN+rVV10", "starting_structure": "a calculated one from the Alexandria database"}, "ground_state": {"method": "r²SCAN+rVV10", "program": "dft", "energy_above_hull_meV_per_atom": 16, "magnetic_order": "none"}, "notes_on_the_results": {"notes": ["Without the coupling, the conduction edge at the zone-boundary point k = (0.5, 0, 0) has three levels within 85 meV. With it, the second pair of levels there lies 94 meV higher than the first, and the third 487 meV higher. The closest fit to one threefold level has a split-off energy of 435 meV, with the reverse of the coupling's sign in p orbitals. That doesn't count as a value, since without the coupling another level lies only 103 meV beyond them, and may be among those pairs.", "Without the coupling, the valence edge isn't a threefold level that lies clear of the other bands, so it gets no split-off energy.", "The remaining notes are on the crystal's structure and ground state.", "Learned potentials relaxed some other structures of this formula and put them higher, and DFT didn't calculate them, so one may still be lower."]}, "run_times": {"this_property": ["r²SCAN single point (20 atoms, 18 k-points): 22 s on 4 vCPUs (Intel Xeon).", "r²SCAN single point (20 atoms, 60 k-points): 16 s on 16 vCPUs (Intel Xeon).", "r²SCAN single point with band energies, 2 runs (20 atoms, 18 k-points): 12 s (bands at 30 k-points) and 32 s (bands at 48 k-points) on 16 vCPUs (Intel Xeon).", "r²SCAN+SOC single point with band energies (20 atoms, 18 k-points, with a search for the band edges over many further k-points): 31 s on 16 vCPUs (Intel Xeon).", "Together these used 26 vCPU-minutes."]}}